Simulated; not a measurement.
{"formula": "Ba3(BO3)P", "space_group": "P6_3/mmc", "property": "point defect", "of": {"defect": "C on P's site"}, "method": {"name": "HSE06 supercell at one k-point, with the atoms held where r²SCAN left them after a search in PBEsol, and corrected for its size", "program": "VASP 6.6.1, with our DFT code for the band gap and the permittivities, and pydefect 0.10.1 for the correction", "known_error": "Only two deep acceptors' levels were checked, which were 0.06 and 0.13 eV deeper than measured."}, "notes": ["Charges from +3 to −1 were calculated, in a supercell of 48 atoms whose images lie 9.6 Å apart. There, at one mean-value k-point, away from Γ, VASP relaxed 16 defect structures with PBEsol, and then, with r²SCAN, the best at each charge that the defect held. A relaxation stops, often at its first step in the second functional, once it is predicted to gain under 4 meV more in the first or 8 meV in the second, and that gain is counted. One that runs out of steps may have up to 50 meV left. The size correction (after Kumagai and Oba) uses a static permittivity of 14.5 to 15.4 by axis.", "Each charge's spin was chosen at a k-point that splits degenerate levels, and in PBEsol unless another came close there, so a higher one may be the true one. Only the nearest neighbours are listed, so longer bonds may be left out.", "The remaining notes are on the crystal's structure and ground state.", "The gap in r²SCAN is typically 20 to 30% too narrow, by our tests."], "caution": "Some of these results are doubtful; see the notes after them.", "values": {"host_band_gap_eV": 2.27, "stable_charges": [2, 1, 0, -1], "transition_levels": [{"charges": "+2/+1", "above_valence_band_eV": 0.13, "below_conduction_band_eV": 2.14}, {"charges": "+1/0", "above_valence_band_eV": 0.8, "below_conduction_band_eV": 1.47}, {"charges": "0/-1", "above_valence_band_eV": 1.38, "below_conduction_band_eV": 0.89}]}, "structure": {"cell": {"a": 5.515, "c": 13.615}, "sites": [["Ba", "2b", 0, 0, 0.25], ["Ba", "4f", "1/3", "2/3", 0.5989], ["B", "2c", "1/3", "2/3", 0.25], ["P", "2a", 0, 0, 0], ["O", "6h", 0.4785, 0.957, 0.25]], "relaxed_in": "r²SCAN", "starting_structure": "a measured one from the Crystallography Open Database"}, "ground_state": {"method": "r²SCAN", "program": "our DFT code", "energy_above_hull_meV_per_atom": 0, "magnetic_order": "none"}, "notes_on_the_results": {"notes": ["VASP then ran HSE06 on four of the defect's structures and on the perfect cell, with the atoms held. Those are the states that were stable in r²SCAN or might become so, and the hybrid hasn't tested any other charge. The valence-band top is the perfect cell's highest level, moved by r²SCAN's step from its k-point to the true top, and the gap of 2.3 eV is HSE06's by our DFT code.", "As the Fermi level rises through the gap, the defect's charge goes from +2 to +1, then 0, then −1. (+2/+1) lies 0.13 eV above the valence-band top and 2.14 eV below the conduction-band bottom. (+1/0) lies 0.80 eV above the valence-band top and 1.47 eV below the conduction-band bottom. (0/−1) lies 1.38 eV above the valence-band top and 0.89 eV below the conduction-band bottom.", "Counting from the valence-band top, the study from r²SCAN's energies, in the same gap, has (+2/+1) at 0.11 eV; (+1/0) at 0.73 eV; (0/−1) at 1.40 eV.", "At a charge of −1, it has 5 Ba at 2.94 to 3.48 Å, where P had 8 Ba at 3.40 to 3.46 Å (of which 3 Ba are now 3.68 Å away). At a charge of 0, with one unpaired electron and 78% of the atoms' spin on one C, it has 6 Ba at 2.82 to 3.58 Å, where P had 8 Ba at 3.40 to 3.46 Å (of which 2 Ba are now 3.63 to 3.67 Å away). At a charge of +1, with two unpaired electrons and 86% of the atoms' spin on one C, it has 8 Ba at 3.21 to 3.59 Å, where P had 8 Ba at 3.40 to 3.46 Å. At a charge of +2, with three unpaired electrons and 90% of the atoms' spin on one C, it has 8 Ba at 3.55 to 3.59 Å, where P had 8 Ba at 3.40 to 3.46 Å.", "That near the valence-band top, and at so high a charge, (+2/+1) may not lie in the gap at all, given the error of the correction for the cell's size."]}, "run_times": {"this_property": ["Our DFT code, r²SCAN single point (16 atoms, 32 k-points): 7 s on 4 vCPUs (AMD EPYC).", "Our DFT code, HSE06 single point with band energies (16 atoms, 32 k-points, bands at 1 k-point): 40 s on 16 vCPUs (AMD EPYC).", "Our DFT code, r²SCAN single point with band energies (16 atoms, 81 k-points, bands at 4 k-points): 11 s on 4 vCPUs (AMD EPYC).", "Our DFT code, r²SCAN DFPT Γ-point phonons, permittivity and Born charges with their ground state (16 atoms, 50 k-points, further k-points of its own for the field's response): 51 s on 16 vCPUs (AMD EPYC).", "pydefect, finite-size charge corrections, 19 runs: 2 to 3 s each on 4 vCPUs, summing to 41 s.", "Its runs, timed or not, include those on the perfect crystal, and the semilocal search for the defect's structures."]}}